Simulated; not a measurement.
{"property": "adsorption energy", "adsorbate": "CCTBA", "adsorbate_name": "dicobalt hexacarbonyl tert-butylacetylene", "adsorbate_formula": "C12H10Co2O6", "surface": "bare α-Al₂O₃(0001)", "series": ["Adsorption of CCTBA on bare oxides, changing the oxide", "Adsorption of CCTBA on α-Al₂O₃(0001), changing how the surface is ended"], "definition": "The energy of the slab with one adsorbate, less those of the relaxed clean slab and the free adsorbate, so that a negative one means binding. It has no zero-point, thermal or spin–orbit term.", "method": "Plane-wave PAW DFT, with a dipole correction and Gaussian smearing of 0.01 eV, extrapolated to none. r²SCAN+rVV10 relaxed the slabs at a cutoff of 570 eV with the Γ point. rev-vdW-DF2, RPBE-D3, HSE06-D3 and ωB97M-V are self-consistent single points on those structures, at 510 eV (570 for ωB97M-V). D3 is the dftd3 library's, with zero damping for RPBE and Becke–Johnson damping for HSE06. The free adsorbate is in a box, at Γ, relaxed from a conformer that the learned potential OrbMol chose. The DFT code's cutoffs are the middle of a smooth edge, and its single points have its search for lower electronic states. The slab's runs have no spin, and that with the adsorbate was tested for a magnetic state.", "slab": "The slab was cut from the bulk crystal, with 4 Al–O₃–Al layers, of which the lowest is held. Its back is bare and relaxed. Its cell has 56 Al and 84 O, and one adsorbate on one side, which is 0.73 per nm².", "search": "The learned potential PET-MAD with D3 and another learned potential proposed poses from 240 starts and 64 further moves. DFT took a few steps in 14 trials, and went on to relax 2. The search was for the whole molecule, and didn't look for its reactions, whose products may lie much lower. A further search with PET-MAD, from 80 more starts, let the molecule's ligands slip on its metal, and DFT's trials include its best whole poses. Starts were put in contact, so a barrier may lie between the gas and a structure here.", "known_errors": "Against 25 measured energies of small molecules on bare MgO, TiO₂ and ZnO, r²SCAN+rVV10 passed our check. It missed them by 0.12 eV on average (20% of their mean), always binding too strongly, and changes between like cases by 0.08 eV (23%). The other methods' errors in the energies were 9% in rev-vdW-DF2, 17% in RPBE-D3, 24% in HSE06-D3 and 19% in ωB97M-V. None of those adsorbates had Co, so this case counts as unchecked. In 76 adsorptions of molecules on silicon and, less often, its oxide and nitride, mostly weak ones, the mean differences from our values corrected to CCSD(T) were 8% (0.05 eV) for r²SCAN+rVV10, 10% for rev-vdW-DF2, 12% for ωB97M-V, 15% for RPBE-D3 and 17% for HSE06-D3. In 70 random cases, two searches that were at least as thorough as this one differed by over 0.05 eV in five (by up to 1.2 eV, or about 50%), and in a sixth only one of them found a minimum with the molecule whole. So a lower structure is missed in a few per cent or more. In 25 cases, 1.3 to 2 times the area moved the energy by 0.02 eV on average (1%), and 0.19 at most. In 27 cases on nine crystalline faces, a slab half as thick again moved it by 0.01 eV on average (1%) and 0.08 at most, but on rutile TiO₂(110) the thickness moved it by up to 0.3 eV (12%).", "adsorption_energy_eV": {"r²SCAN+rVV10": -2.2, "rev-vdW-DF2": -1.83, "RPBE-D3": -1.59, "HSE06-D3": -2.33, "ωB97M-V": -2.07}, "agreement": "The 5 functionals agree on the sign. They span 0.74 eV, or 34% of r²SCAN+rVV10's value.", "in_r²SCAN+rVV10": {"geometry": {"about": "A bond here is a distance within 0.4 Å of the sum of two covalent radii, or 0.3 Å with H.", "binding": "1 of its C is bonded to 1 O of the surface; 3 of its O are each bonded to 1 Al of the surface; 1 of its C is bonded to 1 Al of the surface; 1 of its Co is bonded to 1 Al of the surface. Within the slab 1 Al–O bond opened.", "bonds_to_the_surface": {"adsorbate C (which had bonds to 1 Co and 1 O) to surface O (which had bonds to 3 Al)": {"ang": [1.36], "bond_index_ICOBI": [1.09]}, "adsorbate O (which had bonds to 1 C) to surface Al (which had bonds to 3 O)": {"ang": [1.95, 2.04, 2.05], "bond_index_ICOBI": [0.38, 0.28, 0.29]}, "adsorbate C (which had bonds to 1 C, 1 H and 2 Co) to surface Al (which had bonds to 3 O)": {"ang": [2.16], "bond_index_ICOBI": [0.4]}, "adsorbate Co (which had bonds to 5 C and 1 Co) to surface Al (which had bonds to 3 O)": {"ang": [2.68], "bond_index_ICOBI": [0.11]}}, "height_of_its_lowest_C_over_the_outermost_Al_and_O_ang": 1.68, "its_most_changed_bonds_free_and_adsorbed_ang": {"Co–C": [[1.787, 1.956], [1.966, 2.052], [1.944, 2.017], [1.965, 1.9]], "C–O": [[1.141, 1.243], [1.142, 1.169], [1.143, 1.166], [1.144, 1.141]], "Co–Co": [[2.445, 2.476]]}, "angles_free_and_adsorbed_deg": {"at its bonded C": [[178.4], [125.1]]}, "largest_move_in_the_slab_but_for_H_ang": {"Al": 0.54}, "shortest_distance_to_its_periodic_images_ang": 5.55}, "parts_of_the_energy_eV": {"straining_the_slab": 2.88, "straining_the_adsorbate": 1.85, "between_its_periodic_images_without_the_slab": -0.02, "joining_the_two_in_those_shapes": -6.91}, "rVV10's_term_within_the_whole_eV": -0.84, "bader_charges_e": {"net_on_the_adsorbate's_atoms": -0.36, "at_its_closest_bonds_before_and_after": {"adsorbate C (which had bonds to 1 Co and 1 O)": [1.02, 1.34], "surface O (which had bonds to 3 Al)": [-1.71, -1.44], "adsorbate O (which had bonds to 1 C)": [-1.19, -1.33], "adsorbate C (which had bonds to 1 C, 1 H and 2 Co)": [-0.32, -0.71]}}, "dipole_of_the_free_adsorbate_debye": 2.81, "shift_of_the_vacuum_level_on_adsorption_eV": -0.65, "other_relaxed_structures": [{"binding": "1 of its C is bonded to 1 O of the surface; 3 of its O are each bonded to 1 Al of the surface; 1 of its C is bonded to 1 Al of the surface.", "closest_bonds": ["adsorbate C (which had bonds to 1 Co and 1 O) to surface O (which had bonds to 3 Al), 1.35 Å", "adsorbate O (which had bonds to 1 C) to surface Al (which had bonds to 3 O), 1.86 Å"], "energy_from_the_same_zero_eV": -2.16}], "structure": {"about": "In Å, from the slab's nearest atom, with z along the outward normal.", "cell_ang": [[12.576, 0.0, 0.0], [-6.288, 10.891, 0.0], [0.0, 0.0, 31.0]], "adsorbate": ["C 2.98 3.65 4.70", "C 2.78 2.14 4.51", "C 4.10 1.54 3.97", "C 2.43 1.48 5.84", "C 1.75 1.89 3.46", "C 1.66 2.13 2.12", "Co -0.03 2.81 3.00", "C -0.46 2.95 4.72", "O -0.79 3.13 5.80", "C -1.57 2.59 2.24", "O -2.67 2.57 1.85", "C 0.27 4.39 2.38", "O 0.38 5.44 1.89", "Co 0.74 0.48 2.66", "C 1.87 -0.84 2.53", "O 2.59 -1.73 2.52", "C -0.17 -0.11 4.04", "O -0.77 -0.48 4.93", "C -0.40 -0.29 1.27", "O -1.35 -1.06 1.47", "H 3.80 3.84 5.38", "H 2.08 4.12 5.11", "H 3.21 4.14 3.75", "H 4.38 1.99 3.02", "H 4.90 1.71 4.69", "H 4.00 0.46 3.82", "H 1.50 1.87 6.25", "H 2.31 0.40 5.71", "H 3.22 1.65 6.57", "H 2.36 2.71 1.50"], "nearest_atoms_of_the_slab": ["O 0.00 0.00 0.00", "Al -2.28 -1.85 -0.05", "Al 0.33 5.81 -0.12", "Al -3.22 2.68 -0.12", "Al 1.33 1.27 0.17", "O 3.49 3.20 -0.45", "O 0.93 2.76 -0.55", "O -2.61 -0.28 -0.65", "O -0.80 -2.54 -0.57", "O -1.68 2.07 -0.59", "O -0.94 4.73 -0.50", "O 1.89 5.25 -0.50", "O 2.76 0.58 -0.45", "Al 0.33 -1.49 -1.42", "O -3.51 4.32 -0.49", "O 1.82 -1.86 -0.48", "O 0.08 7.46 -0.47", "O -4.53 1.65 -0.50", "Al 2.10 3.76 -1.65", "Al 3.89 1.67 -1.34", "Al 2.14 -3.52 -0.39", "O -3.58 -2.94 -0.44", "Al -1.60 0.70 -1.86", "O 4.41 -1.47 -0.46", "Al 4.81 4.27 -0.56", "O 5.43 1.27 -0.47", "Al -0.56 3.22 -1.40"]}}, "orbital_levels_from_the_vacuum_eV": {"about": "A thin slab's edges differ from a thick crystal's, and may be those of either face. An empty level within 1.2 eV of the vacuum is left out.", "r²SCAN+rVV10": {"clean_slab_over_the_whole_zone": {"highest_filled": -6.63, "lowest_empty": -1.29}, "free_adsorbate": {"highest_filled": -6.08, "lowest_empty": -3.33}, "with_the_adsorbate_on_the_mesh": {"highest_filled": -5.79, "lowest_empty": -3.69, "shares_of_those_on_the_adsorbate": [0.35, 0.98]}}, "HSE06": {"clean_slab_over_the_whole_zone": {"highest_filled": -7.37}, "free_adsorbate": {"highest_filled": -6.54, "lowest_empty": -2.63}, "with_the_adsorbate_on_the_mesh": {"highest_filled": -6.32, "lowest_empty": -3.03, "shares_of_those_on_the_adsorbate": [0.8, 0.98]}}}, "runs_below": "They are those on the slab with its adsorbate, and any that ran out of memory. The references' had like inputs, and are left out with their warnings. The first steps were stopped after six on purpose, which the DFT code can call a failure.", "run_times": ["relaxations with a learned potential, and not DFT (170 atoms): 43 s on one shared H100.", "search for poses with the learned potential PET-MAD-S 1.6.0 and D3, 2 runs (170 atoms): 2,296 to 2,379 s each on 16 vCPUs (AMD EPYC).", "r²SCAN+rVV10 first steps from several poses in the DFT code, 4 runs (170 atoms): 277 to 829 s each on 8 vCPUs (AMD EPYC, Intel Xeon).", "r²SCAN+rVV10 relaxation, 2 runs (170 atoms): 264 to 419 s each on 8 vCPUs (AMD EPYC).", "r²SCAN+rVV10 single point, 2 runs (170 atoms): 472 to 619 s each on 8 vCPUs (AMD EPYC).", "rev-vdW-DF2 and RPBE single points (170 atoms): 66 s on 8 vCPUs (AMD EPYC).", "HSE06 single point (170 atoms): 33 s on one H200.", "ωB97M-V single point (170 atoms): 50 s on one H200."]}